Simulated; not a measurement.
{"material": "amorphous Ta₀.₆Hf₀.₄O₂.₃ on monolayer MoS₂", "family": "amorphous insulators on monolayer channels", "design": {"channel": "MoS2", "host": "Ta", "guest": "Hf", "share": 0.4, "nitrogen": 0}, "what": "one periodic stack of amorphous Ta₀.₆Hf₀.₄O₂.₃ and monolayer MoS₂, with two interfaces", "formula": "Hf13Mo12Ta20H8O80S24", "method": "A stack is periodic, with one perfect trigonal prismatic sheet of 12 formula units between the two faces of a film of the insulator. The film was melted and quenched alone by the learned potential PET-MAD, with every mass set to 25 u, and four hydrogens on each face, which extra anions balance (two H₂O in an oxide). Restraints kept it within 21 Å, the anions apart, and each hydrogen on an anion near its face. That potential, with D3's dispersion, laid the sheet on the film and set the stack's height. Then r²SCAN+rVV10 relaxed its atoms for up to about eight steps at Γ, and r²SCAN at one other k-point lined up the sheet and the film's middle by the potentials at their atoms. The insulator's edges are medians over 6 cells of the glass alone, which PET-MAD quenched and r²SCAN relaxed. They are from PBE0 with 1/ε∞ of exact exchange, in one snapshot of PET-MAD's zero-point and 300 K vibrations. The sheet is cut from the 2H crystal, as r²SCAN+rVV10 relaxes that. Its edges are the free sheet's in HSE06, each moved as spin–orbit coupling moves r²SCAN's. The code is our DFT code, but for the crystal, the spin–orbit shifts and the glass's ε∞, which are VASP's.", "check_against_measurements": {"summary": "This method failed its check, against 20 barriers for holes by photoemission on MoS₂ and WS₂ of one or more layers. A change of insulator was 1.31 eV off (root mean square), where 0.5 was allowed and predicting no change gives 1.28. The values were 1.0 eV off, and the worst, one each of TiO₂ and ZnO, 2.5 eV. Three changes of channel on silica were 0.95 eV off, against 0.57. Six conduction edges by internal photoemission were from 0.4 eV too low to 1.4 eV too high. These figures are from before hydrogen was tethered to the anions in the melt. The channel's gap, which the barrier for electrons subtracts, is unchecked, as are the density, the permittivity and the bonds.", "properties": {}}, "caveats": ["The barriers rest on the dipoles of the film's faces, which the potential and the assumed amount of hydrogen set, and the standard errors leave that out. The potential feels no long-range field, and nothing keeps a film unpolarised. So a stack's barriers are for the film's middle, between faces whose own can differ by 2 eV. An insulator that is grown on a sheet may meet it quite differently, and its screening of the sheet's gap isn't included.", "A stack has a gap if r²SCAN gives it over 0.3 eV at its one k-point. The others are averaged in, and the mean is unsound if they are the majority.", "By our own rule, a cell is partly crystallised if its cations' strongest Bragg peak is over half a perfect crystal's. Glassy ones have 0.15 to 0.4 of it, and some lie between.", "The hybrid's gaps of these glasses can miss those of real films by about 2 eV either way. Silica's is 9.9 eV against a measured 8.9 (Afanas'ev and Stesmans, 2000).", "The quick quench leaves defects in some films, such as molecules of water, or silicon with under four anions."], "this_stack": {"electron_barrier_ev": 2.488, "hole_barrier_ev": 1.056, "r2scan_gap_at_one_k_point_ev": 2.131}, "mean_of_all_stacks": {"electron_barrier_ev": 1.571, "hole_barrier_ev": 1.972, "percent_with_a_gap": 100.0}, "partly_crystallised": false, "strongest_bragg_peak_of_the_cations": 0.387, "closest_pair_across_without_hydrogen": {"atoms": "S–O", "angstrom": 2.91}, "hydrogens_on_no_anion": 0, "oxygens_with_two_or_more_hydrogens": 0, "quench_ps": 14.1, "structure_from_learned_potential": {"lattice_angstrom": [[11.0, 0.0, 0.0], [-5.5, 9.526, 0.0], [0.0, 0.0, 26.355]], "sites_fractional": [["Mo", 0.1653, 0.6582, 0.0689], ["S", 0.8298, 0.3228, 0.0108], ["S", 0.8312, 0.3259, 0.1288], ["Mo", 0.3307, 0.9905, 0.0701], ["S", 0.9978, 0.6582, 0.01], ["S", 0.0001, 0.6581, 0.1272], ["Mo", 0.1642, 0.1578, 0.0703], ["S", 0.8305, 0.825, 0.011], ["S", 0.8307, 0.8233, 0.129], ["Mo", 0.3301, 0.4901, 0.0696], ["S", 0.9972, 0.1566, 0.0117], ["S", 0.9979, 0.159, 0.1292], ["Mo", 0.4948, 0.8226, 0.0705], ["S", 0.1637, 0.49, 0.0104], ["S", 0.164, 0.4919, 0.1285], ["Mo", 0.4956, 0.3227, 0.0695], ["S", 0.1649, 0.9917, 0.0111], ["S", 0.1634, 0.9904, 0.129], ["Mo", 0.6634, 0.6576, 0.0695], ["S", 0.3296, 0.3231, 0.0108], ["S", 0.3307, 0.3246, 0.1288], ["Mo", 0.8314, 0.9907, 0.0708], ["S", 0.4966, 0.6578, 0.0109], ["S", 0.4968, 0.6568, 0.1288], ["Mo", 0.6629, 0.158, 0.0706], ["S", 0.3318, 0.8255, 0.0108], ["S", 0.3291, 0.8235, 0.129], ["Mo", 0.8312, 0.4911, 0.0691], ["S", 0.4969, 0.1567, 0.011], ["S", 0.496, 0.1578, 0.1292], ["Mo", 0.9976, 0.8242, 0.0695], ["S", 0.6631, 0.4904, 0.0105], ["S", 0.6627, 0.4899, 0.1275], ["Mo", 0.9974, 0.3243, 0.0698], ["S", 0.6628, 0.9898, 0.0133], ["S", 0.6631, 0.9906, 0.1295], ["O", 0.5487, 0.2659, 0.5513], ["O", 0.823, 0.7378, 0.4224], ["Ta", 0.2666, 0.4982, 0.5756], ["O", 0.8862, 0.4602, 0.4995], ["Hf", 0.0808, 0.4503, 0.3588], ["O", 0.7401, 0.7324, 0.7174], ["Ta", 0.7826, 0.3955, 0.7895], ["O", 0.0034, 0.9552, 0.5356], ["Ta", 0.1264, 0.1489, 0.5188], ["Ta", 0.9601, 0.7782, 0.5579], ["O", 0.9718, 0.0894, 0.6202], ["Ta", 0.2136, 0.2125, 0.3967], ["O", 0.1766, 0.1832, 0.7049], ["Ta", 0.704, 0.2193, 0.4074], ["O", 0.7516, 0.1973, 0.4748], ["O", 0.8576, 0.6276, 0.2197], ["O", 0.8999, 0.7958, 0.6233], ["O", 0.3053, 0.6701, 0.5382], ["Ta", 0.9008, 0.2936, 0.5207], ["O", 0.1034, 0.7689, 0.265], ["O", 0.2385, 0.691, 0.6852], ["O", 0.2505, 0.6308, 0.3306], ["Ta", 0.8309, 0.1485, 0.8601], ["O", 0.0322, 0.8512, 0.703], ["O", 0.5032, 0.1133, 0.4481], ["Ta", 0.4727, 0.843, 0.5804], ["O", 0.8841, 0.2964, 0.383], ["O", 0.4062, 0.6732, 0.6214], ["O", 0.5642, 0.8169, 0.3226], ["Ta", 0.9764, 0.8942, 0.3861], ["O", 0.6396, 0.0237, 0.3913], ["O", 0.5701, 0.153, 0.6454], ["O", 0.0958, 0.4549, 0.5323], ["O", 0.3789, 0.8907, 0.374], ["Ta", 0.0443, 0.024, 0.671], ["O", 0.4947, 0.7552, 0.7433], ["O", 0.4762, 0.5142, 0.887], ["O", 0.5831, 0.193, 0.3438], ["O", 0.6958, 0.4653, 0.8354], ["O", 0.6531, 0.0158, 0.7123], ["O", 0.7733, 0.6278, 0.5409], ["O", 0.2001, 0.3671, 0.386], ["O", 0.2711, 0.2679, 0.469], ["O", 0.4788, 0.2378, 0.7289], ["Hf", 0.3972, 0.125, 0.5999], ["O", 0.3806, 0.9093, 0.2812], ["O", 0.0339, 0.3099, 0.3033], ["O", 0.7037, 0.5308, 0.6372], ["Ta", 0.5653, 0.3705, 0.3442], ["Hf", 0.5826, 0.4583, 0.5754], ["O", 0.8642, 0.7607, 0.3227], ["O", 0.6994, 0.3997, 0.4091], ["O", 0.4259, 0.3177, 0.2929], ["Hf", 0.8076, 0.1048, 0.6498], ["O", 0.6713, 0.7332, 0.8136], ["O", 0.5758, 0.5412, 0.3631], ["O", 0.4589, 0.523, 0.6795], ["Hf", 0.7044, 0.8772, 0.7509], ["O", 0.4411, 0.5092, 0.5604], ["Ta", 0.3715, 0.6252, 0.698], ["O", 0.2207, 0.4797, 0.7333], ["O", 0.0915, 0.0897, 0.3439], ["O", 0.1927, 0.0124, 0.63], ["Hf", 0.9151, 0.1074, 0.3064], ["O", 0.4008, 0.2527, 0.3937], ["O", 0.945, 0.0329, 0.2442], ["O", 0.5422, 0.923, 0.5175], ["O", 0.835, 0.9466, 0.3662], ["O", 0.4249, 0.3019, 0.6308], ["O", 0.7251, 0.0821, 0.2885], ["O", 0.5325, 0.7619, 0.429], ["O", 0.9909, 0.4854, 0.771], ["Ta", 0.5767, 0.545, 0.8257], ["O", 0.9884, 0.6134, 0.6704], ["Ta", 0.5296, 0.0995, 0.7119], ["O", 0.8773, 0.0023, 0.7061], ["O", 0.1148, 0.8496, 0.3671], ["Hf", 0.7879, 0.5581, 0.4674], ["Ta", 0.2302, 0.7864, 0.3275], ["O", 0.0059, 0.5861, 0.333], ["Ta", 0.8323, 0.6552, 0.6832], ["Hf", 0.3799, 0.3307, 0.7059], ["O", 0.2918, 0.1079, 0.5309], ["O", 0.8621, 0.3261, 0.8461], ["Ta", 0.5514, 0.9804, 0.3214], ["Hf", 0.4476, 0.2383, 0.4809], ["O", 0.666, 0.2143, 0.7725], ["Ta", 0.1285, 0.6361, 0.493], ["O", 0.0813, 0.0372, 0.4373], ["O", 0.449, 0.4422, 0.7777], ["O", 0.6751, 0.0571, 0.9019], ["O", 0.5848, 0.4466, 0.4889], ["Hf", 0.0529, 0.4758, 0.6929], ["O", 0.0005, 0.7164, 0.4881], ["Hf", 0.6443, 0.7489, 0.3765], ["O", 0.7808, 0.507, 0.7369], ["O", 0.1931, 0.2903, 0.5657], ["O", 0.3474, 0.9561, 0.706], ["Ta", 0.8952, 0.6316, 0.2906], ["O", 0.2713, 0.8087, 0.4693], ["O", 0.6416, 0.935, 0.6141], ["O", 0.3634, 0.9171, 0.604], ["O", 0.9972, 0.178, 0.8904], ["O", 0.1084, 0.5476, 0.4324], ["O", 0.7938, 0.0309, 0.8071], ["O", 0.7274, 0.4616, 0.301], ["O", 0.1643, 0.453, 0.6355], ["Hf", 0.4704, 0.9024, 0.4466], ["O", 0.9886, 0.1915, 0.4954], ["Hf", 0.1738, 0.8182, 0.6586], ["O", 0.0992, 0.7415, 0.5811], ["O", 0.8322, 0.2237, 0.5825], ["O", 0.8915, 0.2886, 0.6859], ["H", 0.3868, 0.3725, 0.2801], ["H", 0.136, 0.814, 0.2327], ["H", 0.7719, 0.557, 0.2039], ["H", 0.0314, 0.0417, 0.2325], ["H", 0.4953, 0.57, 0.9173], ["H", 0.0474, 0.4651, 0.7936], ["H", 0.6557, 0.033, 0.9378], ["H", 0.0323, 0.1254, 0.9079]]}, "structure_after_r2scan": {"lattice_angstrom": [[11.0, 0.0, 0.0], [-5.5, 9.526, 0.0], [0.0, 0.0, 26.355]], "sites_fractional": [["Mo", 0.1861, 0.6169, 0.0671], ["S", 0.8522, 0.2835, 0.0082], ["S", 0.8528, 0.2841, 0.127], ["Mo", 0.3524, 0.9501, 0.0684], ["S", 0.019, 0.6172, 0.0081], ["S", 0.0208, 0.6167, 0.1264], ["Mo", 0.1862, 0.117, 0.0684], ["S", 0.8527, 0.7838, 0.0083], ["S", 0.8524, 0.7849, 0.1268], ["Mo", 0.3519, 0.4499, 0.0678], ["S", 0.0209, 0.1167, 0.0092], ["S", 0.0187, 0.1174, 0.1269], ["Mo", 0.5191, 0.7843, 0.0679], ["S", 0.1858, 0.4497, 0.008], ["S", 0.1854, 0.4505, 0.1268], ["Mo", 0.5185, 0.2836, 0.0681], ["S", 0.186, 0.9504, 0.0091], ["S", 0.1849, 0.9491, 0.1277], ["Mo", 0.6862, 0.6177, 0.0677], ["S", 0.352, 0.283, 0.0087], ["S", 0.3524, 0.2842, 0.1275], ["Mo", 0.8525, 0.9505, 0.0676], ["S", 0.5188, 0.6175, 0.0089], ["S", 0.5191, 0.6172, 0.127], ["Mo", 0.6857, 0.1176, 0.0679], ["S", 0.3532, 0.785, 0.0084], ["S", 0.3519, 0.7826, 0.1272], ["Mo", 0.853, 0.4505, 0.0675], ["S", 0.5179, 0.117, 0.0091], ["S", 0.5193, 0.1172, 0.1275], ["Mo", 0.0186, 0.7831, 0.0678], ["S", 0.6853, 0.4501, 0.0085], ["S", 0.6859, 0.4504, 0.1266], ["Mo", 0.0191, 0.2838, 0.0675], ["S", 0.6855, 0.9508, 0.0085], ["S", 0.6861, 0.9509, 0.1272], ["O", 0.539, 0.283, 0.5533], ["O", 0.8318, 0.7535, 0.4249], ["Ta", 0.2431, 0.4979, 0.5731], ["O", 0.8213, 0.4095, 0.4831], ["Hf", 0.0852, 0.4712, 0.3567], ["O", 0.7334, 0.7427, 0.7208], ["Ta", 0.7734, 0.4065, 0.7925], ["O", 0.9996, 0.9521, 0.5343], ["Ta", 0.1178, 0.1499, 0.5182], ["Ta", 0.9529, 0.7791, 0.5617], ["O", 0.9596, 0.0942, 0.6197], ["Ta", 0.2151, 0.2309, 0.3969], ["O", 0.1651, 0.1908, 0.7053], ["Ta", 0.7186, 0.2596, 0.4149], ["O", 0.7409, 0.1552, 0.4721], ["O", 0.8804, 0.637, 0.2168], ["O", 0.8908, 0.806, 0.6251], ["O", 0.3025, 0.6778, 0.5363], ["Ta", 0.8828, 0.285, 0.5166], ["O", 0.1075, 0.7974, 0.2699], ["O", 0.2277, 0.6964, 0.6885], ["O", 0.248, 0.6608, 0.3291], ["Ta", 0.7924, 0.1518, 0.8625], ["O", 0.0217, 0.8606, 0.7049], ["O", 0.5182, 0.1524, 0.4513], ["Ta", 0.461, 0.8478, 0.5834], ["O", 0.8955, 0.3274, 0.3886], ["O", 0.3812, 0.6711, 0.6213], ["O", 0.5657, 0.8504, 0.3231], ["Ta", 0.9761, 0.907, 0.3866], ["O", 0.6537, 0.0645, 0.3902], ["O", 0.5628, 0.1643, 0.6466], ["O", 0.0756, 0.4645, 0.5267], ["O", 0.3935, 0.9238, 0.3771], ["Ta", 0.0336, 0.0316, 0.6711], ["O", 0.4862, 0.7649, 0.7433], ["O", 0.4612, 0.5187, 0.8869], ["O", 0.5977, 0.2264, 0.3459], ["O", 0.6905, 0.4826, 0.8371], ["O", 0.646, 0.0304, 0.7146], ["O", 0.7684, 0.6269, 0.5436], ["O", 0.2023, 0.3855, 0.3855], ["O", 0.2616, 0.2812, 0.4699], ["O", 0.468, 0.2507, 0.7287], ["Hf", 0.3891, 0.1355, 0.6011], ["O", 0.392, 0.9527, 0.2835], ["O", 0.0383, 0.3262, 0.3033], ["O", 0.6954, 0.5423, 0.6398], ["Ta", 0.5656, 0.3964, 0.3434], ["Hf", 0.5697, 0.4703, 0.5789], ["O", 0.8714, 0.7795, 0.3233], ["O", 0.6974, 0.4323, 0.4046], ["O", 0.41, 0.3211, 0.2968], ["Hf", 0.7955, 0.1111, 0.6494], ["O", 0.6588, 0.7459, 0.8157], ["O", 0.5738, 0.5676, 0.3599], ["O", 0.4562, 0.5358, 0.6785], ["Hf", 0.6949, 0.8889, 0.7523], ["O", 0.4233, 0.5133, 0.562], ["Ta", 0.3649, 0.634, 0.6975], ["O", 0.2143, 0.4768, 0.7288], ["O", 0.0923, 0.1043, 0.3449], ["O", 0.1858, 0.0221, 0.6321], ["Hf", 0.9201, 0.1248, 0.3071], ["O", 0.4041, 0.2761, 0.3962], ["O", 0.9485, 0.0473, 0.2453], ["O", 0.5349, 0.9337, 0.5223], ["O", 0.8353, 0.9627, 0.3669], ["O", 0.4133, 0.3104, 0.6324], ["O", 0.7364, 0.1117, 0.2875], ["O", 0.5487, 0.7989, 0.4302], ["O", 0.9807, 0.4873, 0.772], ["Ta", 0.5674, 0.5574, 0.8267], ["O", 0.9798, 0.6231, 0.6739], ["Ta", 0.5226, 0.1138, 0.7136], ["O", 0.8656, 0.0105, 0.7063], ["O", 0.1177, 0.8624, 0.3705], ["Hf", 0.777, 0.5677, 0.4672], ["Ta", 0.2472, 0.8263, 0.3297], ["O", 0.984, 0.579, 0.3317], ["Ta", 0.8244, 0.6647, 0.686], ["Hf", 0.3673, 0.3437, 0.7071], ["O", 0.2865, 0.1196, 0.5316], ["O", 0.8493, 0.3385, 0.8498], ["Ta", 0.5665, 0.027, 0.3227], ["Hf", 0.4413, 0.2609, 0.4823], ["O", 0.6522, 0.2239, 0.777], ["Ta", 0.1535, 0.6666, 0.4881], ["O", 0.0825, 0.0508, 0.4378], ["O", 0.4417, 0.4564, 0.7779], ["O", 0.6226, 0.0688, 0.8987], ["O", 0.5748, 0.4662, 0.4889], ["Hf", 0.0413, 0.4811, 0.6932], ["O", 0.9918, 0.6931, 0.4945], ["Hf", 0.6427, 0.7763, 0.3735], ["O", 0.7729, 0.5158, 0.739], ["O", 0.1774, 0.2937, 0.565], ["O", 0.342, 0.9668, 0.7092], ["Ta", 0.8961, 0.6455, 0.2903], ["O", 0.2904, 0.8433, 0.4694], ["O", 0.6267, 0.9308, 0.6194], ["O", 0.3576, 0.9277, 0.6073], ["O", 0.9343, 0.1597, 0.9037], ["O", 0.1258, 0.5767, 0.4281], ["O", 0.7781, 0.0402, 0.8099], ["O", 0.7135, 0.4866, 0.2948], ["O", 0.1354, 0.4575, 0.6308], ["Hf", 0.5015, 0.9478, 0.4488], ["O", 0.9826, 0.1935, 0.4944], ["Hf", 0.1673, 0.8288, 0.6626], ["O", 0.0965, 0.7555, 0.5876], ["O", 0.8167, 0.2211, 0.5796], ["O", 0.8779, 0.2955, 0.6849], ["H", 0.3728, 0.3697, 0.2778], ["H", 0.1364, 0.8276, 0.2354], ["H", 0.7896, 0.5651, 0.2051], ["H", 0.0366, 0.0572, 0.2351], ["H", 0.4779, 0.5753, 0.9169], ["H", 0.0349, 0.4664, 0.7955], ["H", 0.5943, 0.0054, 0.9271], ["H", 0.9827, 0.1072, 0.9039]]}, "definitions": "The barrier for holes is the channel's valence edge less the insulator's, and that for electrons is the insulator's conduction edge less the channel's. By our own rule, the glass's valence edge passes over one filled level for every 20 anions, which in oxides usually puts it 0.2 to 0.7 eV under the highest, and with nitrogen can put it further. Its conduction edge passes over up to as many empty levels that are spread over fewer than ten atoms.", "run_times": ["r²SCAN and HSE06 on the channel in our DFT code, 2 runs (3 to 12 atoms): 8 to 30 s each on 16 vCPUs (AMD EPYC, Intel Xeon).", "melt, quench and vibrations of the glass with PET-MAD, 6 runs (99 atoms): 2,014 to 2,420 s each on 4 vCPUs (AMD EPYC).", "r²SCAN relaxation of the glass in our DFT code, 6 runs (99 atoms): 110 to 450 s each on 16 vCPUs (AMD EPYC, Intel Xeon).", "levels of the glass in our DFT code, once with HSE06 and twice with dielectric-dependent PBE0, 6 runs (99 atoms): 310 to 580 s each on 16 vCPUs (AMD EPYC, Intel Xeon).", "melt and quench of the film with PET-MAD, 16 runs (121 atoms): 1,759 to 2,041 s each on 4 vCPUs (AMD EPYC).", "relaxation of the sheet on the film with PET-MAD and D3, 16 runs (157 atoms): 407 to 778 s each on 4 vCPUs (AMD EPYC, Intel Xeon).", "r²SCAN+rVV10 relaxation of the stack in our DFT code, 16 runs (157 atoms): 81 to 252 s each on 16 vCPUs (AMD EPYC, Intel Xeon)."]}